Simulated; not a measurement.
{"series": "Core levels after adsorption of pyridine on hydroxylated HfO₂", "what_changes": "its form and face", "about": "These values are gathered from the members' own records, and the series may have further members that aren't given here. A pair of members is compared in the methods that have both. The methods disagree on it if two put it in opposite orders, each by more than any stated margin, and it's otherwise too close to tell if one is within that margin. Signs are counted likewise. A percentage is null where the mean size is within the margin. Agreement between methods doesn't show that they're right.", "quantities": [{"quantity": "N 1s binding energy from the clean face's vacuum level, in eV", "methods_and_checks": ["Plane-wave PAW DFT in VASP 6.6.1, as the difference of total energies with and without a core hole, corrected on a surface for the hole's periodic images. Each functional takes the same structure, which r²SCAN+rVV10 in our DFT code relaxed, mostly from a learned potential's proposal. Each element's binding energies are tied to one measured line, so the functionals' agreement on their size shows little, and it's their changes between members that test them. The runs have a frozen core, and on our test molecules r²SCAN's 2p shifts of Al, Si, P and S were on average 6 to 7% larger than all-electron PySCF's, by up to 0.6 eV, and some metals' were off by as large a share or more. A small shift whose initial- and final-state parts nearly cancel can be off by a larger one. A member with unlike atoms of an element gives the sort that its note names. Unless the quantity names an element, that atom can be of another element from one member to the next, as the one that binds comes first. Outside metals each face has its own zero, its vacuum level, so a change of binding energy between faces includes that of their potentials, and spectra wouldn't show it as it stands. Members can differ in their site and coverage, and their own records have the known errors."], "members": [{"member": "hydroxylated monoclinic HfO₂(-111), with 2.3 terminal OH and 2.3 bridging OH per nm²", "note": "1s of N in pyridine, bonded to 2 C, and to Hf of the surface; its sort is unchecked against measurements", "r²SCAN": 405.13, "HSE06": 405.22, "PBEsol": 405.18}, {"member": "hydroxylated monoclinic HfO₂(001), with 7.6 bridging OH per nm²", "note": "1s of N in pyridine, bonded to 2 C, and to Hf of the surface; its sort is unchecked against measurements", "r²SCAN": 404.92, "HSE06": 405.03, "PBEsol": 404.98}, {"member": "amorphous HfO₂ with 6.7 OH per nm²", "note": "1s of N in pyridine, bonded to 2 C, and to Hf of the surface; its sort is unchecked against measurements", "r²SCAN": 404.26, "HSE06": 404.35, "PBEsol": 404.27}], "agreement": {"margin": 0.1, "all methods": {"on_each_member's_sign": {"agree": 3, "disagree": 0}, "on_each_pair's_order": {"agree": 3, "disagree": 0}}, "HSE06 against r²SCAN": {"on_each_member's_sign": {"agree": 3, "disagree": 0}, "on_each_pair's_order": {"agree": 3, "disagree": 0}, "mean_difference": 0.0967, "mean_absolute_difference_as_percent_of_the_mean_size": 0.0, "mean_absolute_difference_in_changes_between_members_as_percent_of_their_mean_size": 2.3}, "PBEsol against r²SCAN": {"on_each_member's_sign": {"agree": 3, "disagree": 0}, "on_each_pair's_order": {"agree": 3, "disagree": 0}, "mean_difference": 0.04, "mean_absolute_difference_as_percent_of_the_mean_size": 0.0, "mean_absolute_difference_in_changes_between_members_as_percent_of_their_mean_size": 5.7}}}, {"quantity": "shift from free pyridine's N bonded to 2 C, in eV", "methods_and_checks": ["Plane-wave PAW DFT in VASP 6.6.1, as the difference of total energies with and without a core hole, corrected on a surface for the hole's periodic images. Each functional takes the same structure, which r²SCAN+rVV10 in our DFT code relaxed, mostly from a learned potential's proposal. Each element's binding energies are tied to one measured line, so the functionals' agreement on their size shows little, and it's their changes between members that test them. The runs have a frozen core, and on our test molecules r²SCAN's 2p shifts of Al, Si, P and S were on average 6 to 7% larger than all-electron PySCF's, by up to 0.6 eV, and some metals' were off by as large a share or more. A small shift whose initial- and final-state parts nearly cancel can be off by a larger one. A member with unlike atoms of an element gives the sort that its note names. Unless the quantity names an element, that atom can be of another element from one member to the next, as the one that binds comes first. Outside metals each face has its own zero, its vacuum level, so a change of binding energy between faces includes that of their potentials, and spectra wouldn't show it as it stands. Members can differ in their site and coverage, and their own records have the known errors."], "members": [{"member": "hydroxylated monoclinic HfO₂(-111), with 2.3 terminal OH and 2.3 bridging OH per nm²", "note": "1s of N in pyridine, bonded to 2 C, and to Hf of the surface; counted from free pyridine's N bonded to 2 C; its sort is unchecked against measurements", "r²SCAN": 0.55, "HSE06": 0.6, "PBEsol": 0.5}, {"member": "hydroxylated monoclinic HfO₂(001), with 7.6 bridging OH per nm²", "note": "1s of N in pyridine, bonded to 2 C, and to Hf of the surface; counted from free pyridine's N bonded to 2 C; its sort is unchecked against measurements", "r²SCAN": 0.34, "HSE06": 0.42, "PBEsol": 0.29}, {"member": "amorphous HfO₂ with 6.7 OH per nm²", "note": "1s of N in pyridine, bonded to 2 C, and to Hf of the surface; counted from free pyridine's N bonded to 2 C; its sort is unchecked against measurements", "r²SCAN": -0.32, "HSE06": -0.26, "PBEsol": -0.41}], "agreement": {"margin": 0.1, "all methods": {"on_each_member's_sign": {"agree": 3, "disagree": 0}, "on_each_pair's_order": {"agree": 3, "disagree": 0}}, "HSE06 against r²SCAN": {"on_each_member's_sign": {"agree": 3, "disagree": 0}, "on_each_pair's_order": {"agree": 3, "disagree": 0}, "mean_difference": 0.0633, "mean_absolute_difference_as_percent_of_the_mean_size": 15.7, "mean_absolute_difference_in_changes_between_members_as_percent_of_their_mean_size": 3.4}, "PBEsol against r²SCAN": {"on_each_member's_sign": {"agree": 3, "disagree": 0}, "on_each_pair's_order": {"agree": 3, "disagree": 0}, "mean_difference": -0.0633, "mean_absolute_difference_as_percent_of_the_mean_size": 15.7, "mean_absolute_difference_in_changes_between_members_as_percent_of_their_mean_size": 4.6}}}, {"quantity": "C 1s binding energy from the clean face's vacuum level, in eV", "methods_and_checks": ["Plane-wave PAW DFT in VASP 6.6.1, as the difference of total energies with and without a core hole, corrected on a surface for the hole's periodic images. Each functional takes the same structure, which r²SCAN+rVV10 in our DFT code relaxed, mostly from a learned potential's proposal. Each element's binding energies are tied to one measured line, so the functionals' agreement on their size shows little, and it's their changes between members that test them. The runs have a frozen core, and on our test molecules r²SCAN's 2p shifts of Al, Si, P and S were on average 6 to 7% larger than all-electron PySCF's, by up to 0.6 eV, and some metals' were off by as large a share or more. A small shift whose initial- and final-state parts nearly cancel can be off by a larger one. A member with unlike atoms of an element gives the sort that its note names. Unless the quantity names an element, that atom can be of another element from one member to the next, as the one that binds comes first. Outside metals each face has its own zero, its vacuum level, so a change of binding energy between faces includes that of their potentials, and spectra wouldn't show it as it stands. Members can differ in their site and coverage, and their own records have the known errors."], "members": [{"member": "hydroxylated monoclinic HfO₂(-111), with 2.3 terminal OH and 2.3 bridging OH per nm²", "note": "1s of C in pyridine, bonded to H, N and C; its sort is unchecked against measurements", "r²SCAN": 291.36, "HSE06": 291.46, "PBEsol": 291.35}, {"member": "hydroxylated monoclinic HfO₂(001), with 7.6 bridging OH per nm²", "note": "1s of C in pyridine, bonded to H, N and C; its sort is unchecked against measurements", "r²SCAN": 291.08, "HSE06": 291.2, "PBEsol": 291.06}, {"member": "amorphous HfO₂ with 6.7 OH per nm²", "note": "1s of C in pyridine, bonded to H, N and C; its sort is unchecked against measurements", "r²SCAN": 290.5, "HSE06": 290.61, "PBEsol": 290.44}], "agreement": {"margin": 0.1, "all methods": {"on_each_member's_sign": {"agree": 3, "disagree": 0}, "on_each_pair's_order": {"agree": 3, "disagree": 0}}, "HSE06 against r²SCAN": {"on_each_member's_sign": {"agree": 3, "disagree": 0}, "on_each_pair's_order": {"agree": 3, "disagree": 0}, "mean_difference": 0.11, "mean_absolute_difference_as_percent_of_the_mean_size": 0.0, "mean_absolute_difference_in_changes_between_members_as_percent_of_their_mean_size": 2.3}, "PBEsol against r²SCAN": {"on_each_member's_sign": {"agree": 3, "disagree": 0}, "on_each_pair's_order": {"agree": 3, "disagree": 0}, "mean_difference": -0.03, "mean_absolute_difference_as_percent_of_the_mean_size": 0.0, "mean_absolute_difference_in_changes_between_members_as_percent_of_their_mean_size": 5.8}}}, {"quantity": "shift from free pyridine's C bonded to H, N and C, in eV", "methods_and_checks": ["Plane-wave PAW DFT in VASP 6.6.1, as the difference of total energies with and without a core hole, corrected on a surface for the hole's periodic images. Each functional takes the same structure, which r²SCAN+rVV10 in our DFT code relaxed, mostly from a learned potential's proposal. Each element's binding energies are tied to one measured line, so the functionals' agreement on their size shows little, and it's their changes between members that test them. The runs have a frozen core, and on our test molecules r²SCAN's 2p shifts of Al, Si, P and S were on average 6 to 7% larger than all-electron PySCF's, by up to 0.6 eV, and some metals' were off by as large a share or more. A small shift whose initial- and final-state parts nearly cancel can be off by a larger one. A member with unlike atoms of an element gives the sort that its note names. Unless the quantity names an element, that atom can be of another element from one member to the next, as the one that binds comes first. Outside metals each face has its own zero, its vacuum level, so a change of binding energy between faces includes that of their potentials, and spectra wouldn't show it as it stands. Members can differ in their site and coverage, and their own records have the known errors."], "members": [{"member": "hydroxylated monoclinic HfO₂(-111), with 2.3 terminal OH and 2.3 bridging OH per nm²", "note": "1s of C in pyridine, bonded to H, N and C; counted from free pyridine's C bonded to H, N and C; its sort is unchecked against measurements", "r²SCAN": 0.02, "HSE06": 0.06, "PBEsol": -0.04}, {"member": "hydroxylated monoclinic HfO₂(001), with 7.6 bridging OH per nm²", "note": "1s of C in pyridine, bonded to H, N and C; counted from free pyridine's C bonded to H, N and C; its sort is unchecked against measurements", "r²SCAN": -0.25, "HSE06": -0.2, "PBEsol": -0.33}, {"member": "amorphous HfO₂ with 6.7 OH per nm²", "note": "1s of C in pyridine, bonded to H, N and C; counted from free pyridine's C bonded to H, N and C; its sort is unchecked against measurements", "r²SCAN": -0.84, "HSE06": -0.79, "PBEsol": -0.95}], "agreement": {"margin": 0.1, "all methods": {"on_each_member's_sign": {"agree": 2, "disagree": 0, "too_close_to_tell": 1}, "on_each_pair's_order": {"agree": 3, "disagree": 0}}, "HSE06 against r²SCAN": {"on_each_member's_sign": {"agree": 2, "disagree": 0, "too_close_to_tell": 1}, "on_each_pair's_order": {"agree": 3, "disagree": 0}, "mean_difference": 0.0467, "mean_absolute_difference_as_percent_of_the_mean_size": 12.6, "mean_absolute_difference_in_changes_between_members_as_percent_of_their_mean_size": 1.2}, "PBEsol against r²SCAN": {"on_each_member's_sign": {"agree": 2, "disagree": 0, "too_close_to_tell": 1}, "on_each_pair's_order": {"agree": 3, "disagree": 0}, "mean_difference": -0.0833, "mean_absolute_difference_as_percent_of_the_mean_size": 22.5, "mean_absolute_difference_in_changes_between_members_as_percent_of_their_mean_size": 5.8}}}, {"quantity": "shift from free pyridine's C bonded to H and 2 C, in eV", "methods_and_checks": ["Plane-wave PAW DFT in VASP 6.6.1, as the difference of total energies with and without a core hole, corrected on a surface for the hole's periodic images. Each functional takes the same structure, which r²SCAN+rVV10 in our DFT code relaxed, mostly from a learned potential's proposal. Each element's binding energies are tied to one measured line, so the functionals' agreement on their size shows little, and it's their changes between members that test them. The runs have a frozen core, and on our test molecules r²SCAN's 2p shifts of Al, Si, P and S were on average 6 to 7% larger than all-electron PySCF's, by up to 0.6 eV, and some metals' were off by as large a share or more. A small shift whose initial- and final-state parts nearly cancel can be off by a larger one. A member with unlike atoms of an element gives the sort that its note names. Unless the quantity names an element, that atom can be of another element from one member to the next, as the one that binds comes first. Outside metals each face has its own zero, its vacuum level, so a change of binding energy between faces includes that of their potentials, and spectra wouldn't show it as it stands. Members can differ in their site and coverage, and their own records have the known errors."], "members": [{"member": "hydroxylated monoclinic HfO₂(-111), with 2.3 terminal OH and 2.3 bridging OH per nm²", "note": "1s of C in pyridine, bonded to H and 2 C; counted from free pyridine's C bonded to H and 2 C (the one at 290.70 eV in r²SCAN, 1.39 and 1.39 Å from its heavy neighbours); its sort is unchecked against measurements. Of its like atoms that share a line, only the one with the hole gives the shift. They differ in the gas, so a step to another member can include a change of atom.", "r²SCAN": 0.08, "HSE06": 0.11, "PBEsol": 0.0}, {"member": "hydroxylated monoclinic HfO₂(001), with 7.6 bridging OH per nm²", "note": "1s of C in pyridine, bonded to H and 2 C; counted from free pyridine's C bonded to H and 2 C (the one at 290.70 eV in r²SCAN, 1.39 and 1.39 Å from its heavy neighbours); its sort is unchecked against measurements. Of its like atoms that share a line, only the one with the hole gives the shift. They differ in the gas, so a step to another member can include a change of atom.", "r²SCAN": -0.01, "HSE06": 0.04, "PBEsol": -0.1}, {"member": "amorphous HfO₂ with 6.7 OH per nm²", "note": "1s of C in pyridine, bonded to H and 2 C; counted from free pyridine's C bonded to H and 2 C (the one at 290.70 eV in r²SCAN, 1.39 and 1.39 Å from its heavy neighbours); its sort is unchecked against measurements. Of its like atoms that share a line, only the one with the hole gives the shift. They differ in the gas, so a step to another member can include a change of atom.", "r²SCAN": -0.73, "HSE06": -0.7, "PBEsol": -0.84}], "agreement": {"margin": 0.1, "all methods": {"on_each_member's_sign": {"agree": 1, "disagree": 0, "too_close_to_tell": 2}, "on_each_pair's_order": {"agree": 2, "disagree": 0, "too_close_to_tell": 1}}, "HSE06 against r²SCAN": {"on_each_member's_sign": {"agree": 1, "disagree": 0, "too_close_to_tell": 2}, "on_each_pair's_order": {"agree": 2, "disagree": 0, "too_close_to_tell": 1}, "mean_difference": 0.0367, "mean_absolute_difference_as_percent_of_the_mean_size": 13.4, "mean_absolute_difference_in_changes_between_members_as_percent_of_their_mean_size": 2.5}, "PBEsol against r²SCAN": {"on_each_member's_sign": {"agree": 1, "disagree": 0, "too_close_to_tell": 2}, "on_each_pair's_order": {"agree": 2, "disagree": 0, "too_close_to_tell": 1}, "mean_difference": -0.0933, "mean_absolute_difference_as_percent_of_the_mean_size": 34.1, "mean_absolute_difference_in_changes_between_members_as_percent_of_their_mean_size": 3.7}}}, {"quantity": "shift from the substrate's own line, of a surface atom that the species has changed, in eV", "methods_and_checks": ["Plane-wave PAW DFT in VASP 6.6.1, as the difference of total energies with and without a core hole, corrected on a surface for the hole's periodic images. Each functional takes the same structure, which r²SCAN+rVV10 in our DFT code relaxed, mostly from a learned potential's proposal. Each element's binding energies are tied to one measured line, so the functionals' agreement on their size shows little, and it's their changes between members that test them. The runs have a frozen core, and on our test molecules r²SCAN's 2p shifts of Al, Si, P and S were on average 6 to 7% larger than all-electron PySCF's, by up to 0.6 eV, and some metals' were off by as large a share or more. A small shift whose initial- and final-state parts nearly cancel can be off by a larger one. A member with unlike atoms of an element gives the sort that its note names. Unless the quantity names an element, that atom can be of another element from one member to the next, as the one that binds comes first. Outside metals each face has its own zero, its vacuum level, so a change of binding energy between faces includes that of their potentials, and spectra wouldn't show it as it stands. Members can differ in their site and coverage, and their own records have the known errors."], "members": [{"member": "hydroxylated monoclinic HfO₂(-111), with 2.3 terminal OH and 2.3 bridging OH per nm²", "note": "4f7/2 of surface Hf bonded to 6 O, and to N of the species; its sort is unchecked against measurements", "r²SCAN": 0.2, "HSE06": 0.22, "PBEsol": 0.19}, {"member": "hydroxylated monoclinic HfO₂(001), with 7.6 bridging OH per nm²", "note": "4f7/2 of surface Hf bonded to 6 O, and to N of the species; its sort is unchecked against measurements", "r²SCAN": -0.07, "HSE06": -0.07, "PBEsol": -0.07}, {"member": "amorphous HfO₂ with 6.7 OH per nm²", "note": "4f7/2 of surface Hf bonded to 6 O, and to N of the species; its sort is unchecked against measurements", "r²SCAN": 0.25, "HSE06": 0.28, "PBEsol": 0.23}], "agreement": {"margin": 0.1, "all methods": {"on_each_member's_sign": {"agree": 2, "disagree": 0, "too_close_to_tell": 1}, "on_each_pair's_order": {"agree": 2, "disagree": 0, "too_close_to_tell": 1}}, "HSE06 against r²SCAN": {"on_each_member's_sign": {"agree": 2, "disagree": 0, "too_close_to_tell": 1}, "on_each_pair's_order": {"agree": 2, "disagree": 0, "too_close_to_tell": 1}, "mean_difference": 0.0167, "mean_absolute_difference_as_percent_of_the_mean_size": 9.6, "mean_absolute_difference_in_changes_between_members_as_percent_of_their_mean_size": 9.4}, "PBEsol against r²SCAN": {"on_each_member's_sign": {"agree": 2, "disagree": 0, "too_close_to_tell": 1}, "on_each_pair's_order": {"agree": 2, "disagree": 0, "too_close_to_tell": 1}, "mean_difference": -0.01, "mean_absolute_difference_as_percent_of_the_mean_size": 5.8, "mean_absolute_difference_in_changes_between_members_as_percent_of_their_mean_size": 6.2}}}]}